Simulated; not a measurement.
{"series": "one dangling bond's passivants (at H107, a dangling bond on Ge, backed by two Si and one Ge) in a stack of SiO₂ on relaxed Si₀.₅Ge₀.₅(001), by the passivant", "what_changes": "the passivant", "about": "These values are gathered from the members' own records, and the series may have further members that aren't given here. A pair of members is compared in the methods that have both. The methods disagree on it if two put it in opposite orders, each by more than any stated margin, and it's otherwise too close to tell if one is within that margin. Signs are counted likewise. A percentage is null where the mean size is within the margin. Agreement between methods doesn't show that they're right.", "quantities": [{"quantity": "the binding energy against the free atoms or radicals, in eV, with the Fermi level at mid-gap in Si₀.₅Ge₀.₅", "methods_and_checks": ["Plane-wave PAW DFT, with waves that fade out about a cutoff of 510 eV and end at 561, the one k-point (¼, ¼, ¼) and 0.01 eV of Gaussian smearing. The meta-GGA r²SCAN and the screened hybrid HSE06 each relaxed all the atoms, at a fixed lattice. The learned potential PET-MAD proposed the forms. Each defect is in its lowest held charge, and a group such as OH is whole unless a note says otherwise. A layer's band edges are calculated apart, in the same functional on a k-mesh, and lined up by the potential at its inner atoms. They are the bulk material's, and lack a thin layer's confinement, though a monolayer's are those of the lone sheet. A crystal's have r²SCAN's shift from spin–orbit coupling, which nothing else has, and a glass's lie in the tails of its bands. Against 10 measured activation energies of H₂'s reaction with dangling bonds and of the H's loss, with zero-point terms, HSE06 was 0.35 eV off on average (16% of their size). That missed our marks, but beat predicting no change between like cases. The others' mean misses were: HISS 0.36 eV (17%), r²SCAN 0.39 eV (18%). At the Si and Ge of a channel, its barriers counted from H₂ in the gas were on average 0.33 eV too low (21%), and its energies to free an H atom 0.48 eV too high (18%). Some of the measured barriers count from H₂ dissolved in the oxide, which could move that first error by 0.1 eV (6%) either way. Those are all in Si, SiGe, SiC or SiO₂, and no other material's, passivant's or step's energy was checked. r²SCAN's anharmonic X–H stretches were on average 2.6% from 12 measured ones, some of them on free surfaces. That failed our check, as it did no better between like cases than predicting no change. Against 10 measured levels of dangling bonds at Si and SiC under SiO₂, HSE06 was 0.58 eV off on average (28% of the gap). That failed our check, as it did no better between like cases than predicting no change. On Si its +1/0 levels were on average 0.31 eV too low (28%), and its 0/−1 levels 0.13 eV too high (12%). On SiC those of a C adatom over a second-layer C, which may not be the measured centre, were 2.01 eV too high (62%). Against 46 measured levels of main-group defects in bulk crystals, placed in the middle of such stacks' channels, HSE06 gave a value for 43, and was 0.13 eV off on average (7% of the gap). That missed our marks, but beat predicting no change between like cases. Against 24 measured levels of transition metals placed likewise, HSE06 was 0.18 eV off on average (13% of the gap). That passed our check. Against 9 measured levels in insulators, which are less surely assigned, HSE06 gave a value for 7, and was 0.54 eV off on average (8% of the insulator's calculated gap), mostly too low. That missed our marks, but beat predicting no change between like cases. Against 36 measured valence offsets at insulators, HSE06 was 0.73 eV off on average (36% of their size), mostly too low. That missed our marks, but beat predicting no change between like cases. HSE06's isotropic hyperfine couplings were a median of 22% from 9 measured ones. That missed our marks, but beat predicting no change between like cases. For SiO₂ on relaxed Si₀.₅Ge₀.₅(001), the HSE06 barrier for electrons from Si₀.₅Ge₀.₅ into amorphous SiO₂, as a mean over its interfaces, is 0.82 eV (27%) under one laboratory's measurement. "], "members": [{"member": "Cl", "note": "The stack was built round an H atom at this site, so a larger passivant may have less room than one that was there as the insulator grew.", "HSE06": 2.79, "HISS": 2.86, "r²SCAN": 2.96}, {"member": "F", "note": "The stack was built round an H atom at this site, so a larger passivant may have less room than one that was there as the insulator grew.", "HSE06": 4.52, "HISS": 4.62, "r²SCAN": 4.71}, {"member": "H", "HSE06": 3.04, "HISS": 3.14, "r²SCAN": 3.09}, {"member": "OH", "note": "The stack was built round an H atom at this site, so a larger passivant may have less room than one that was there as the insulator grew.", "HSE06": 3.41, "HISS": 3.49, "r²SCAN": 3.54}], "agreement": {"margin": 0.05, "all methods": {"on_each_member's_sign": {"agree": 4, "disagree": 0}, "on_each_pair's_order": {"agree": 6, "disagree": 0}}, "HISS against HSE06": {"on_each_member's_sign": {"agree": 4, "disagree": 0}, "on_each_pair's_order": {"agree": 6, "disagree": 0}, "mean_difference": 0.0875, "mean_absolute_difference_as_percent_of_the_mean_size": 2.5, "mean_absolute_difference_in_changes_between_members_as_percent_of_their_mean_size": 2.0}, "r²SCAN against HSE06": {"on_each_member's_sign": {"agree": 4, "disagree": 0}, "on_each_pair's_order": {"agree": 6, "disagree": 0}, "mean_difference": 0.135, "mean_absolute_difference_as_percent_of_the_mean_size": 3.9, "mean_absolute_difference_in_changes_between_members_as_percent_of_their_mean_size": 8.3}}}, {"quantity": "the energy that passivation takes up, in eV, with atoms exchanged with their elements and the Fermi level at mid-gap in Si₀.₅Ge₀.₅", "methods_and_checks": ["Plane-wave PAW DFT, with waves that fade out about a cutoff of 510 eV and end at 561, the one k-point (¼, ¼, ¼) and 0.01 eV of Gaussian smearing. The meta-GGA r²SCAN and the screened hybrid HSE06 each relaxed all the atoms, at a fixed lattice. The learned potential PET-MAD proposed the forms. Each defect is in its lowest held charge, and a group such as OH is whole unless a note says otherwise. A layer's band edges are calculated apart, in the same functional on a k-mesh, and lined up by the potential at its inner atoms. They are the bulk material's, and lack a thin layer's confinement, though a monolayer's are those of the lone sheet. A crystal's have r²SCAN's shift from spin–orbit coupling, which nothing else has, and a glass's lie in the tails of its bands. Against 10 measured activation energies of H₂'s reaction with dangling bonds and of the H's loss, with zero-point terms, HSE06 was 0.35 eV off on average (16% of their size). That missed our marks, but beat predicting no change between like cases. The others' mean misses were: HISS 0.36 eV (17%), r²SCAN 0.39 eV (18%). At the Si and Ge of a channel, its barriers counted from H₂ in the gas were on average 0.33 eV too low (21%), and its energies to free an H atom 0.48 eV too high (18%). Some of the measured barriers count from H₂ dissolved in the oxide, which could move that first error by 0.1 eV (6%) either way. Those are all in Si, SiGe, SiC or SiO₂, and no other material's, passivant's or step's energy was checked. r²SCAN's anharmonic X–H stretches were on average 2.6% from 12 measured ones, some of them on free surfaces. That failed our check, as it did no better between like cases than predicting no change. Against 10 measured levels of dangling bonds at Si and SiC under SiO₂, HSE06 was 0.58 eV off on average (28% of the gap). That failed our check, as it did no better between like cases than predicting no change. On Si its +1/0 levels were on average 0.31 eV too low (28%), and its 0/−1 levels 0.13 eV too high (12%). On SiC those of a C adatom over a second-layer C, which may not be the measured centre, were 2.01 eV too high (62%). Against 46 measured levels of main-group defects in bulk crystals, placed in the middle of such stacks' channels, HSE06 gave a value for 43, and was 0.13 eV off on average (7% of the gap). That missed our marks, but beat predicting no change between like cases. Against 24 measured levels of transition metals placed likewise, HSE06 was 0.18 eV off on average (13% of the gap). That passed our check. Against 9 measured levels in insulators, which are less surely assigned, HSE06 gave a value for 7, and was 0.54 eV off on average (8% of the insulator's calculated gap), mostly too low. That missed our marks, but beat predicting no change between like cases. Against 36 measured valence offsets at insulators, HSE06 was 0.73 eV off on average (36% of their size), mostly too low. That missed our marks, but beat predicting no change between like cases. HSE06's isotropic hyperfine couplings were a median of 22% from 9 measured ones. That missed our marks, but beat predicting no change between like cases. For SiO₂ on relaxed Si₀.₅Ge₀.₅(001), the HSE06 barrier for electrons from Si₀.₅Ge₀.₅ into amorphous SiO₂, as a mean over its interfaces, is 0.82 eV (27%) under one laboratory's measurement. "], "members": [{"member": "Cl", "note": "The stack was built round an H atom at this site, so a larger passivant may have less room than one that was there as the insulator grew.", "HSE06": -1.49, "HISS": -1.65, "r²SCAN": -1.67}, {"member": "F", "note": "The stack was built round an H atom at this site, so a larger passivant may have less room than one that was there as the insulator grew.", "HSE06": -3.74, "HISS": -3.97, "r²SCAN": -3.86}, {"member": "H", "HSE06": -0.78, "HISS": -0.88, "r²SCAN": -0.75}, {"member": "N in place of the Ge", "note": "With the passivant: In HSE06's charge +2 and +1 every held start rebonded, so that the defect left the site at which it was made, or spread into the glass. A level to a charge that stayed includes that rearrangement, which needn't be undone when the carrier returns.", "HSE06": -0.57, "HISS": -0.53, "r²SCAN": -0.66}, {"member": "OH", "note": "The stack was built round an H atom at this site, so a larger passivant may have less room than one that was there as the insulator grew.", "HSE06": -3.02, "HISS": -3.27, "r²SCAN": -3.09}], "agreement": {"margin": 0.05, "all methods": {"on_each_member's_sign": {"agree": 5, "disagree": 0}, "on_each_pair's_order": {"agree": 10, "disagree": 0}}, "HISS against HSE06": {"on_each_member's_sign": {"agree": 5, "disagree": 0}, "on_each_pair's_order": {"agree": 10, "disagree": 0}, "mean_difference": -0.14, "mean_absolute_difference_as_percent_of_the_mean_size": 8.1, "mean_absolute_difference_in_changes_between_members_as_percent_of_their_mean_size": 8.3}, "r²SCAN against HSE06": {"on_each_member's_sign": {"agree": 5, "disagree": 0}, "on_each_pair's_order": {"agree": 10, "disagree": 0}, "mean_difference": -0.086, "mean_absolute_difference_as_percent_of_the_mean_size": 5.1, "mean_absolute_difference_in_changes_between_members_as_percent_of_their_mean_size": 5.5}}}]}